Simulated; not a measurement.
{"formula": "Cs6InAs3", "space_group": "P2_1/m", "property": "band gap", "method": {"name": "HSE06, without phonons or spin–orbit coupling, but for the values that name the coupling", "program": "dft", "known_error": "In our tests on 150 semiconductors to which it gave 1 to 4 eV, HSE06 missed the measured gap by 0.3 eV on average, and was up to about 1 eV too narrow in ionic ones."}, "notes": ["Coordinates of k are in the reciprocal axes of the conventional cell."], "values": {"band_gap_eV": 1.4, "gap_type": "indirect, but nearly direct", "valence_top_at": "zone-boundary point k = (0.5, 0, 0)", "conduction_bottom_at": "Γ", "least_direct_gap_eV": 1.42, "least_direct_gap_at": "Γ", "band_gap_with_spin_orbit_eV": 1.39}, "structure": {"cell": {"a": 10.403, "b": 6.306, "c": 12.141, "beta": 101.38}, "sites": [["Cs", "2e", 0.0389, 0.25, 0.0748], ["Cs", "2e", 0.055, 0.25, 0.4529], ["Cs", "2e", 0.3718, 0.25, 0.985], ["Cs", "2e", 0.3852, 0.25, 0.3261], ["Cs", "2e", 0.4055, 0.25, 0.6374], ["Cs", "2e", 0.7443, 0.25, 0.2163], ["In", "2e", 0.8285, 0.25, 0.7225], ["As", "2e", 0.0824, 0.25, 0.7712], ["As", "2e", 0.6872, 0.25, 0.8808], ["As", "2e", 0.71, 0.25, 0.5119]], "relaxed_in": "r²SCAN+rVV10", "starting_structure": "a measured one from the Crystallography Open Database"}, "ground_state": {"method": "r²SCAN+rVV10", "program": "dft", "energy_above_hull_meV_per_atom": 0, "band_gap_eV": 1.15, "magnetic_order": "none"}, "notes_on_the_results": {"notes": ["The gap with spin–orbit coupling is HSE06's, less the 0.01 eV that the coupling takes from the gap in r²SCAN on this structure."]}, "run_times": {"this_property": ["HSE06 single point with band energies (20 atoms, 18 k-points, bands at 9 k-points): 63 s on 32 vCPUs (AMD EPYC).", "r²SCAN single point (20 atoms, 18 k-points): 20 s on 4 vCPUs (AMD EPYC).", "r²SCAN single point (20 atoms, 48 k-points): 17 s on 16 vCPUs (AMD EPYC).", "r²SCAN single point with band energies, 2 runs (20 atoms, 18 k-points): 17 s (bands at 21 k-points) and 28 s (bands at 61 k-points) on 16 vCPUs (AMD EPYC).", "r²SCAN+SOC single point with band energies (20 atoms, 18 k-points, with a search for the band edges over many further k-points): 54 s on 16 vCPUs (AMD EPYC).", "Together these used 66 vCPU-minutes.", "Of these, the runs added for a study of the band edges with spin–orbit coupling (methods run: r²SCAN, r²SCAN+SOC) used 32 vCPU-minutes.", "A calculation may also rest on runs that weren't added for it."]}}